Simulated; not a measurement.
{"formula": "Rb2LiGaBi2", "space_group": "Ibam", "property": "refractive index and optical absorption", "method": {"name": "r²SCAN+rVV10 by independent particles, moved to HSE06's gap, without excitons, local fields, phonons or spin–orbit coupling", "program": "dft", "known_error": "In our test on PbTe, whose gap spin–orbit coupling nearly closes, this method falsely made it a solar cell of 28% efficiency."}, "notes": ["If p, d or f levels of Bi form a band edge, spin–orbit coupling mixes them, which can brighten a weak or forbidden transition, though not one that parity forbids, and can shrink the spread between polarisations.", "The onsets share the error of HSE06's gap. In our tests on 56 compounds of Tl, Pb or Bi, HSE06 without spin–orbit coupling missed the measured gap by 0.5 eV on average, and was usually too wide.", "Coordinates of k are in the reciprocal axes of the conventional cell.", "The remaining notes are on the crystal's structure and ground state.", "The ground state's two gaps alone don't show whether spin–orbit coupling has inverted the bands.", "Without spin–orbit coupling, the gap in r²SCAN+rVV10 of a compound of Pb, Bi or Po can be far wider than the real one, as it is in PbTe and Bi₂Te₃.", "With spin–orbit coupling a gap in r²SCAN+rVV10 is usually too narrow, unless the bands are inverted, so it needn't be nearer the real one than the gap without."], "caution": "Some of these results are doubtful; see the notes after them.", "values": {"refractive_index_at_long_wavelengths": 3.2, "electronic_permittivity": 10.2, "refractive_index_at_589_nm": 4.17, "refractive_index_at_589_nm_by_polarisation": {"along a": 4.38, "along b": 3.36, "along c": 4.67}, "birefringence_at_long_wavelengths": 0.397, "birefringence_at_589_nm": 1.304, "abbe_number": null, "onset_of_direct_absorption_at_1_per_μm_eV": 1.11, "onset_above_band_gap_eV": 0.32, "onset_of_direct_absorption_at_10_per_μm_eV": 1.44, "direct_absorption_at_589_nm_per_μm": 28, "efficiency_of_an_ideal_solar_cell_0.5_μm_thick_by_direct_absorption_percent": 20.9}, "structure": {"cell": {"a": 6.976, "b": 16.462, "c": 7.031}, "sites": [["Rb", "8j", 0.238, 0.1676, 0], ["Li", "4a", 0, 0, 0.25], ["Ga", "4b", 0.5, 0, 0.25], ["Bi", "8j", 0.2281, 0.4065, 0]], "relaxed_in": "r²SCAN+rVV10", "starting_structure": "a calculated one from the Alexandria database"}, "ground_state": {"method": "r²SCAN+rVV10", "program": "dft", "energy_above_hull_meV_per_atom": 0, "magnetic_order": "none"}, "notes_on_the_results": {"notes": ["Spin–orbit coupling takes much of HSE06's gap, so this spectrum, which lacks it, may be far from the real one.", "Every transition is moved up by 0.26 eV, which makes the least direct gap 0.82 eV, as in HSE06. The band gap in HSE06 is 0.79 eV, and without phonons nothing is absorbed between the two.", "The transition across r²SCAN+rVV10's least direct gap, at the zone-boundary point k = (0, 1, 0), is forbidden or nearly so: its Kane energy 2|p|²/m is under 0.01 eV. The first transition at that point whose mean Kane energy is 1 eV or more lies 1.29 eV higher.", "Some polarisation reaches 1 per μm at 0.98 eV, and at 1.33 eV all of them do, a spread of 0.35 eV. By axis, it is first reached at 0.98 eV along a, 1.33 eV along b and 1.13 eV along c.", "Up to 8 eV, the mean ε₂, smoothed by 0.1 eV, has peaks of 12 at 2.2 eV, 10 at 2.8 eV and 14 at 3.7 eV.", "Light of 589 nm lies above the direct gap, so the index there is the real part of a complex one, which we haven't tested and which can change fast with the wavelength. The mean index doesn't rise from 656 nm to 486, where it is 3.74 and 3.18, so it has no Abbe number.", "Sunlight (AM1.5G) offers 55.0 mA/cm² above the band gap of 0.79 eV, of which a film 500 nm thick on a mirror, with no reflection at its front, absorbs 45.1. With only the radiative loss of a perfect absorber with that gap, a film's efficiency would be 20.9%.", "Spin–orbit coupling, which is left out, narrows the least direct gap by 0.60 eV, and may move the onsets by as much. A solar cell's efficiency could be far from this one.", "Spin–orbit coupling may invert these bands, which would make this spectrum's edge false."]}, "run_times": {"this_property": ["HSE06 single point with band energies (12 atoms, 48 k-points, bands at 3 k-points): 60 s on 16 vCPUs (Intel Xeon).", "r²SCAN+rVV10 single point with independent-particle optics (12 atoms, 75 k-points, 134 bands, k·p interpolation between the k-points): 2.5 min on 4 vCPUs (Intel Xeon).", "r²SCAN+rVV10 single point with independent-particle optics (12 atoms, 75 k-points, 1 k-point for the optics, 21 empty bands): 62 s on 4 vCPUs (Intel Xeon).", "Together these used 30 vCPU-minutes."]}}